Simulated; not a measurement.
{"material": "NbNi₃ on AlGaN₂(000-1)", "family": "contacts to nitride semiconductors", "design": {"semiconductor": "AlGaN2", "face": "(000-1)", "contact": "NbNi3"}, "name": "NbNi₃ on AlGaN₂(000-1)", "semiconductor": "AlGaN2", "semiconductor_face": "(000-1)", "contact": "NbNi3", "contact_structure": "relaxed from COD 1522733", "contact_space_group": "Pmmn", "spin": "none, so any magnetic order is left out", "terminating_element": null, "segregated_element": null, "method": "Periodic cells of alternating semiconductor and contact, each with two interfaces and its own orientation of the contact, which takes the strain. The learned potential PET-MAD chose each cell's endings and arrangement. Our DFT code then relaxed all but the semiconductor's middle in r²SCAN (PAW, 480 eV). A barrier joins r²SCAN's Fermi level to the bulk's HSE06 band edges through the electrostatic potential in that middle, with spin–orbit coupling in the valence edge. It is the named face's, and the interface energy is the mean of that face's and the opposite one's. The interface energy is against the bulk semiconductor and the strained contact, whose strain energy is the learned potential's, at the chemical potentials given, which are in the middle of any range that is left free, and against the pure element for any added atoms. That with no reservoir has each cell at the potentials that favour it least, of those that the two crystals allow with the difference between the two mixed elements held as given. A relaxation has settled once its forces are under 0.12 eV/Å and the next step promises under 0.03 eV, or once they are under 0.35 eV/Å and two steps have gained under 0.03 eV.", "check_against_measurements": {"summary": "This method failed its comparison with measurements on such contacts. Against published electron barriers of 13 contacts on GaN and AlN, it was 1.16 eV off (root mean square), though studies of n-type and p-type layers differ by more than that among themselves. Within one study, the difference between two contacts was 1.00 eV off, which is worse than the 0.42 eV of predicting none. AlGaN₂, BN, most compounds and interface energies are unchecked. That comparison came before the search was made to favour stoichiometric faces, and a rerun of most of its cases was still worse than predicting none. The calculated gaps of GaN and AlN are 3.15 and 5.61 eV, against a measured 3.43 (Liu et al., MRS Proceedings) and 6.02 (Physical Review B 82, 075208, 2010). So these values are this method's, and aren't known to be a real contact's.", "properties": {}}, "notes": ["across this face the ordered alloy is a stack of pure planes, and each face is tried with only three of its four endings, so which parent compound's layer the contact meets, and a surplus of up to a plane, needn't be a preference", "on this polar face the barrier is rough, as the potential's slope in the semiconductor's middle is followed in a straight line to the face", "every interface is clean and at 0 K; the search lets the outer 3 to 4 Å of each crystal mix, which for a reactive metal can take up most or all of the contact, as that may be only 11 Å thick", "the search is short and can miss the lowest arrangement, and the barriers have no image lowering or band bending", "the k-mesh is shifted to leave out the zone's centre, so states at a band's very edge aren't sampled; a negative barrier means that the Fermi level lies in the band, and its size is rough", "VASP supplied the band edges' small steps from the k-mesh to the true extrema, and the spin–orbit shift", "the two mixed elements' chemical potentials differ as the energies of formation of AlN and GaN do, or as nearly as the contact allows", "in choosing the cells, any more or less N than a stoichiometric face has was priced at whichever end of the semiconductor's range of chemical potentials favours it least", "AlGaN₂ is an ordered crystal, which stands for the alloy with equal parts", "the search could add or remove outer atoms, so the element that meets the contact needn't be the one that usually ends this face"], "electron_barrier_eV": 1.72, "hole_barrier_eV": 2.46, "hse06_band_gap_eV": 4.18, "interface_energy_J_per_m2": 2.13, "interface_energy_with_no_reservoir_J_per_m2": 2.43, "values_are": "means over the cells", "cells_without_a_result": 0, "barrier_standard_error_eV": 0.19, "barrier_standard_error_is": "from the 0.27 eV by which such a contact's cells usually scatter", "chemical_potentials_against_the_elements_eV": {"Al": -2.6, "Ga": -0.65, "N": -0.65, "Nb": -0.56, "Ni": -0.19}, "cells": [{"contact_face": "(011)", "contact_strains_percent": [6.3, -1.3], "area_angstrom2": 60.0, "formula": "Al28Ga28N60Nb17Ni45", "electron_barrier_eV": 1.87, "hole_barrier_eV": 2.31, "interface_energy_J_per_m2": 1.87, "rough_electron_barrier_at_the_opposite_face_eV": 1.66, "k_mesh": [4, 4, 1], "largest_force_eV_per_angstrom": 0.095, "relaxation_settled": true, "thickest_mixed_layer_angstrom": 0.9, "contact_atoms": 62, "contact_atoms_over_3.6_angstrom_from_the_semiconductors": 32, "structure_from_the_learned_potential": {"lattice_angstrom": [[6.291, 5.448, 0.0], [-7.864, 2.724, 0.0], [6.173, 1.25, 34.244]], "species": ["Ni", "Ni", "Ni", "Ni", "Ni", "Ni", "Nb", "Nb", "Ni", "Nb", "Nb", "Ni", "N", "Ni", "Ni", "Ni", "N", "N", "N", "Ni", "Nb", "Ni", "Ga", "Ga", "Ga", "Ga", "N", "N", "N", "Ga", "N", "N", "N", "N", "Ga", "Ga", "Al", "Al", "Al", "Al", "Al", "Al", "Al", "N", "N", "N", "N", "N", "N", "N", "Ga", "Ga", "Ga", "Ga", "Ga", "Ga", "Ga", "N", "N", "N", "N", "N", "N", "N", "Al", "Al", "Al", "Al", "Al", "Al", "Al", "N", "N", "N", "N", "N", "N", "N", "Ga", "Ga", "Ga", "Ga", "Ga", "Ga", "Ga", "N", "N", "N", "N", "N", "N", "N", "Al", "Al", "Al", "Al", "Al", "Al", "Al", "N", "N", "N", "N", "N", "N", "N", "Ga", "Ga", "Ga", "Ga", "Ga", "Ga", "Ga", "N", "N", "N", "N", "N", "N", "N", "Al", "Al", "Al", "Al", "Al", "Al", "Al", "N", "N", "N", "N", "N", "N", "N", "Ni", "Ni", "Nb", "Nb", "Ni", "Nb", "Nb", "Ni", "Ni", "Ni", "Ni", "Ni", "Ni", "Ni", "Ni", "Ni", "Ni", "Ni", "Nb", "Nb", "Nb", "Nb", "Ni", "Ni", "Ni", "Ni", "Ni", "Ni", "Ni", "Ni", "Ni", "Ni", "Ni", "Ni", "Nb", "Nb", "Nb", "Nb", "Ni", "Ni", "Ni", "Ni", "Ni", "Ni"], "cartesian_positions_angstrom": [[-0.912, 2.404, -13.27], [2.26, 5.17, -13.112], [-0.204, 4.897, -13.119], [-3.402, 2.175, -12.935], [3.908, 3.237, -12.399], [0.884, 0.468, -12.24], [4.607, 5.712, -12.038], [1.212, 3.041, -11.842], [-1.619, 6.226, -11.752], [0.924, 6.76, -11.488], [-1.802, 3.652, -11.365], [-4.595, 3.717, -11.232], [2.923, 2.89, -10.797], [2.768, 4.712, -10.388], [-0.418, 1.548, -10.274], [-2.971, 1.619, -10.218], [-0.083, 3.413, -10.19], [-3.204, 3.557, -9.819], [1.659, 6.087, -9.77], [-0.335, 5.286, -9.929], [-3.165, 5.61, -9.862], [-1.199, 7.622, -9.983], [-1.54, 0.888, -8.092], [-0.02, 3.585, -8.007], [1.593, 6.353, -7.856], [-3.17, 3.532, -7.841], [-3.127, 5.464, -7.43], [-0.024, 0.031, -7.185], [1.57, 2.704, -7.377], [-6.38, 3.591, -8.101], [0.046, 5.384, -7.23], [-1.558, 2.703, -7.288], [3.189, 5.512, -7.214], [-4.797, 2.736, -7.292], [-1.426, 6.428, -7.874], [3.079, 3.757, -7.906], [-4.749, 2.73, -5.378], [-3.14, 5.456, -5.426], [-1.56, 2.711, -5.384], [0.01, 5.422, -5.341], [-0.005, 0.014, -5.33], [1.569, 2.709, -5.42], [3.165, 5.467, -5.342], [-6.293, 3.642, -4.804], [3.147, 3.624, -4.854], [-3.15, 3.638, -4.865], [-1.576, 6.344, -4.826], [-1.57, 0.918, -4.78], [0.01, 3.611, -4.815], [1.571, 6.361, -4.809], [-6.291, 3.632, -2.846], [3.145, 3.632, -2.846], [-3.145, 3.632, -2.846], [-1.573, 6.356, -2.846], [-1.573, 0.908, -2.846], [0.0, 3.632, -2.846], [1.573, 6.356, -2.846], [-4.718, 2.724, -2.178], [-3.145, 5.448, -2.178], [-1.573, 2.724, -2.178], [0.0, 5.448, -2.178], [0.0, 0.0, -2.178], [1.573, 2.724, -2.178], [3.145, 5.448, -2.178], [-4.718, 2.724, -0.286], [-3.145, 5.448, -0.286], [-1.573, 2.724, -0.286], [0.0, 5.448, -0.286], [0.0, 0.0, -0.286], [1.573, 2.724, -0.286], [3.145, 5.448, -0.286], [-6.291, 3.632, 0.286], [3.145, 3.632, 0.286], [-3.145, 3.632, 0.286], [-1.573, 6.356, 0.286], [-1.573, 0.908, 0.286], [0.0, 3.632, 0.286], [1.573, 6.356, 0.286], [-6.291, 3.632, 2.252], [3.145, 3.632, 2.252], [-3.145, 3.632, 2.252], [-1.573, 6.356, 2.252], [-1.573, 0.908, 2.252], [0.0, 3.632, 2.252], [1.573, 6.356, 2.252], [-4.718, 2.724, 2.919], [-3.145, 5.448, 2.919], [-1.573, 2.724, 2.919], [0.0, 5.448, 2.919], [0.0, 0.0, 2.919], [1.573, 2.724, 2.919], [3.145, 5.448, 2.919], [-4.714, 2.722, 4.804], [-3.148, 5.445, 4.809], [-1.572, 2.728, 4.804], [0.005, 5.446, 4.803], [0.002, -0.0, 4.813], [1.574, 2.73, 4.804], [3.143, 5.449, 4.805], [-6.281, 3.64, 5.38], [3.141, 3.635, 5.401], [-3.146, 3.627, 5.399], [-1.568, 6.343, 5.379], [-1.58, 0.914, 5.382], [-0.001, 3.634, 5.403], [1.572, 6.355, 5.406], [-6.268, 3.653, 7.322], [-1.589, 0.927, 7.326], [-1.563, 6.317, 7.322], [-0.005, 3.642, 7.358], [-3.15, 3.621, 7.353], [3.133, 3.638, 7.359], [1.58, 6.359, 7.364], [-1.568, 8.167, 7.884], [-3.157, 5.442, 8.001], [-4.729, 2.726, 8.052], [1.551, 2.732, 8.056], [-1.569, 2.731, 8.056], [3.156, 5.451, 8.056], [0.023, 5.451, 8.072], [-1.557, 8.101, 9.693], [-3.138, 5.408, 9.879], [1.491, 2.724, 9.942], [-4.727, 2.738, 9.947], [3.195, 5.434, 9.942], [-1.586, 2.742, 9.951], [0.049, 5.5, 9.972], [-1.585, 6.364, 10.36], [-6.403, 3.611, 10.453], [-1.482, 0.888, 10.457], [3.102, 3.597, 10.49], [-3.15, 3.623, 10.503], [1.68, 6.376, 10.604], [-0.042, 3.686, 10.654], [-2.183, 6.365, 12.185], [-5.715, 3.543, 12.267], [-0.373, 0.719, 12.241], [3.212, 3.089, 12.479], [-3.108, 3.846, 12.526], [-4.011, 1.43, 12.649], [-0.555, 4.18, 12.702], [-0.101, 6.75, 13.209], [4.109, 5.073, 13.702], [0.969, 2.37, 13.754], [-1.594, 2.102, 13.81], [1.613, 4.768, 13.889], [-2.179, 5.799, 14.429], [-5.165, 3.157, 14.447], [0.096, 0.146, 14.708], [3.153, 2.962, 14.949], [-0.343, 3.831, 15.27], [2.806, 6.552, 15.244], [0.209, 6.364, 15.525], [-2.96, 3.676, 15.389], [1.349, 1.81, 16.252], [4.552, 4.588, 16.232], [-1.294, 1.743, 16.279], [1.862, 4.463, 16.377], [-4.787, 2.624, 16.958], [-1.658, 5.329, 16.971], [-0.98, 7.746, 17.328], [-4.158, 5.05, 17.304], [3.124, 6.189, 17.686], [-0.018, 3.446, 17.696], [0.629, 5.877, 18.021], [-2.532, 3.184, 17.92], [-6.08, 4.08, 18.685], [-2.907, 6.802, 18.644], [2.326, 3.966, 18.831], [-0.861, 1.216, 18.726], [-4.406, 2.135, 19.435], [-1.205, 4.849, 19.489], [-0.64, 7.362, 19.738], [-3.847, 4.666, 19.702], [3.627, 5.657, 20.381], [0.439, 2.908, 20.223], [1.068, 5.345, 20.601], [-2.152, 2.724, 20.385]]}, "structure_relaxed_in_r2scan": {"lattice_angstrom": [[6.291, 5.448, 0.0], [-7.864, 2.724, 0.0], [6.197, 1.259, 34.207]], "species": ["Ni", "Ni", "Ni", "Ni", "Ni", "Ni", "Nb", "Nb", "Ni", "Nb", "Nb", "Ni", "N", "Ni", "Ni", "Ni", "N", "N", "N", "Ni", "Nb", "Ni", "Ga", "Ga", "Ga", "Ga", "N", "N", "N", "Ga", "N", "N", "N", "N", "Ga", "Ga", "Al", "Al", "Al", "Al", "Al", "Al", "Al", "N", "N", "N", "N", "N", "N", "N", "Ga", "Ga", "Ga", "Ga", "Ga", "Ga", "Ga", "N", "N", "N", "N", "N", "N", "N", "Al", "Al", "Al", "Al", "Al", "Al", "Al", "N", "N", "N", "N", "N", "N", "N", "Ga", "Ga", "Ga", "Ga", "Ga", "Ga", "Ga", "N", "N", "N", "N", "N", "N", "N", "Al", "Al", "Al", "Al", "Al", "Al", "Al", "N", "N", "N", "N", "N", "N", "N", "Ga", "Ga", "Ga", "Ga", "Ga", "Ga", "Ga", "N", "N", "N", "N", "N", "N", "N", "Al", "Al", "Al", "Al", "Al", "Al", "Al", "N", "N", "N", "N", "N", "N", "N", "Ni", "Ni", "Nb", "Nb", "Ni", "Nb", "Nb", "Ni", "Ni", "Ni", "Ni", "Ni", "Ni", "Ni", "Ni", "Ni", "Ni", "Ni", "Nb", "Nb", "Nb", "Nb", "Ni", "Ni", "Ni", "Ni", "Ni", "Ni", "Ni", "Ni", "Ni", "Ni", "Ni", "Ni", "Nb", "Nb", "Nb", "Nb", "Ni", "Ni", "Ni", "Ni", "Ni", "Ni"], "cartesian_positions_angstrom": [[-0.911, 2.39, -13.234], [2.232, 5.149, -13.094], [-0.222, 4.894, -13.106], [-3.429, 2.159, -12.934], [3.913, 3.194, -12.362], [0.876, 0.496, -12.238], [4.578, 5.721, -12.052], [1.161, 3.05, -11.761], [-1.601, 6.277, -11.741], [0.898, 6.75, -11.46], [-1.822, 3.703, -11.364], [-4.612, 3.693, -11.212], [2.877, 2.902, -10.768], [2.775, 4.76, -10.468], [-0.462, 1.555, -10.348], [-3.015, 1.686, -10.269], [-0.116, 3.441, -10.141], [-3.214, 3.609, -9.806], [1.658, 6.086, -9.761], [-0.379, 5.33, -9.881], [-3.174, 5.664, -9.895], [-1.183, 7.678, -9.966], [-1.538, 0.896, -8.142], [-0.019, 3.578, -8.028], [1.604, 6.349, -7.864], [-3.164, 3.542, -7.86], [-3.122, 5.454, -7.378], [-0.031, 0.038, -7.184], [1.575, 2.701, -7.378], [-6.367, 3.577, -8.114], [0.047, 5.385, -7.236], [-1.556, 2.705, -7.285], [3.198, 5.514, -7.217], [-4.784, 2.729, -7.277], [-1.439, 6.434, -7.882], [3.1, 3.752, -7.922], [-4.744, 2.728, -5.383], [-3.138, 5.454, -5.423], [-1.561, 2.71, -5.396], [0.008, 5.421, -5.355], [-0.005, 0.015, -5.34], [1.572, 2.71, -5.433], [3.167, 5.465, -5.356], [-6.29, 3.643, -4.794], [3.148, 3.625, -4.835], [-3.147, 3.635, -4.836], [-1.571, 6.347, -4.809], [-1.57, 0.918, -4.77], [0.011, 3.611, -4.806], [1.571, 6.358, -4.798], [-6.291, 3.632, -2.846], [3.145, 3.632, -2.846], [-3.145, 3.632, -2.846], [-1.573, 6.356, -2.846], [-1.573, 0.908, -2.846], [0.0, 3.632, -2.846], [1.573, 6.356, -2.846], [-4.718, 2.724, -2.178], [-3.145, 5.448, -2.178], [-1.573, 2.724, -2.178], [0.0, 5.448, -2.178], [0.0, 0.0, -2.178], [1.573, 2.724, -2.178], [3.145, 5.448, -2.178], [-4.718, 2.724, -0.286], [-3.145, 5.448, -0.286], [-1.573, 2.724, -0.286], [0.0, 5.448, -0.286], [0.0, 0.0, -0.286], [1.573, 2.724, -0.286], [3.145, 5.448, -0.286], [-6.291, 3.632, 0.286], [3.145, 3.632, 0.286], [-3.145, 3.632, 0.286], [-1.573, 6.356, 0.286], [-1.573, 0.908, 0.286], [0.0, 3.632, 0.286], [1.573, 6.356, 0.286], [-6.291, 3.632, 2.252], [3.145, 3.632, 2.252], [-3.145, 3.632, 2.252], [-1.573, 6.356, 2.252], [-1.573, 0.908, 2.252], [0.0, 3.632, 2.252], [1.573, 6.356, 2.252], [-4.718, 2.724, 2.919], [-3.145, 5.448, 2.919], [-1.573, 2.724, 2.919], [0.0, 5.448, 2.919], [0.0, 0.0, 2.919], [1.573, 2.724, 2.919], [3.145, 5.448, 2.919], [-4.714, 2.72, 4.814], [-3.148, 5.443, 4.819], [-1.572, 2.725, 4.813], [0.004, 5.444, 4.812], [0.003, -0.002, 4.822], [1.574, 2.728, 4.812], [3.144, 5.447, 4.813], [-6.281, 3.639, 5.374], [3.142, 3.634, 5.393], [-3.144, 3.625, 5.39], [-1.567, 6.343, 5.376], [-1.578, 0.911, 5.377], [0.001, 3.632, 5.394], [1.574, 6.352, 5.395], [-6.268, 3.648, 7.333], [-1.583, 0.92, 7.337], [-1.562, 6.318, 7.336], [-0.0, 3.639, 7.363], [-3.146, 3.616, 7.359], [3.133, 3.633, 7.364], [1.584, 6.35, 7.366], [-1.565, 8.164, 7.882], [-3.157, 5.438, 7.981], [-4.723, 2.716, 8.02], [1.555, 2.729, 8.044], [-1.563, 2.726, 8.033], [3.159, 5.444, 8.041], [0.026, 5.446, 8.056], [-1.549, 8.105, 9.716], [-3.134, 5.398, 9.878], [1.494, 2.714, 9.956], [-4.724, 2.742, 9.933], [3.204, 5.426, 9.951], [-1.589, 2.738, 9.949], [0.046, 5.5, 9.979], [-1.59, 6.355, 10.329], [-6.37, 3.599, 10.414], [-1.477, 0.889, 10.435], [3.107, 3.586, 10.486], [-3.153, 3.618, 10.444], [1.684, 6.379, 10.585], [-0.047, 3.685, 10.634], [-2.164, 6.403, 12.162], [-5.775, 3.549, 12.273], [-0.451, 0.76, 12.283], [3.244, 3.085, 12.479], [-3.097, 3.822, 12.487], [-4.039, 1.415, 12.615], [-0.537, 4.15, 12.68], [-0.117, 6.76, 13.212], [4.102, 5.083, 13.713], [0.968, 2.382, 13.777], [-1.647, 2.128, 13.785], [1.605, 4.779, 13.888], [-2.179, 5.795, 14.389], [-5.183, 3.164, 14.439], [0.105, 0.133, 14.72], [3.144, 2.983, 14.929], [-0.364, 3.854, 15.274], [2.787, 6.572, 15.248], [0.209, 6.365, 15.523], [-2.979, 3.696, 15.386], [1.353, 1.815, 16.258], [4.562, 4.576, 16.223], [-1.267, 1.71, 16.247], [1.875, 4.454, 16.366], [-4.794, 2.628, 16.956], [-1.663, 5.344, 16.967], [-0.982, 7.746, 17.338], [-4.166, 5.059, 17.293], [3.128, 6.188, 17.671], [-0.013, 3.461, 17.685], [0.642, 5.878, 17.997], [-2.524, 3.177, 17.894], [-6.118, 4.116, 18.694], [-2.941, 6.852, 18.654], [2.322, 3.969, 18.805], [-0.861, 1.233, 18.696], [-4.41, 2.152, 19.406], [-1.205, 4.855, 19.461], [-0.632, 7.356, 19.721], [-3.835, 4.65, 19.665], [3.621, 5.648, 20.333], [0.425, 2.943, 20.222], [1.088, 5.365, 20.587], [-2.151, 2.708, 20.363]]}}, {"contact_face": "(011)", "contact_strains_percent": [6.3, -1.3], "area_angstrom2": 60.0, "formula": "Al35Ga28N63Nb16Ni44", "electron_barrier_eV": 1.57, "hole_barrier_eV": 2.62, "interface_energy_J_per_m2": 2.38, "rough_electron_barrier_at_the_opposite_face_eV": 1.86, "k_mesh": [4, 4, 1], "largest_force_eV_per_angstrom": 0.077, "relaxation_settled": true, "thickest_mixed_layer_angstrom": 0.0, "contact_atoms": 60, "contact_atoms_over_3.6_angstrom_from_the_semiconductors": 38, "structure_from_the_learned_potential": {"lattice_angstrom": [[6.291, 5.448, 0.0], [-7.864, 2.724, 0.0], [0.535, -2.086, 35.776]], "species": ["Ni", "Ni", "Ni", "Ni", "Ni", "Ni", "Nb", "Nb", "Nb", "Nb", "Ni", "Ni", "Ni", "Ni", "Ni", "Ni", "Al", "Al", "Al", "Al", "N", "Al", "N", "N", "N", "N", "N", "N", "Al", "Al", "Ga", "Ga", "Ga", "N", "N", "Ga", "N", "N", "N", "N", "Ga", "N", "Ga", "Ga", "Al", "Al", "Al", "Al", "Al", "Al", "Al", "N", "N", "N", "N", "N", "N", "N", "Ga", "Ga", "Ga", "Ga", "Ga", "Ga", "Ga", "N", "N", "N", "N", "N", "N", "N", "Al", "Al", "Al", "Al", "Al", "Al", "Al", "N", "N", "N", "N", "N", "N", "N", "Ga", "Ga", "Ga", "Ga", "Ga", "Ga", "Ga", "N", "N", "N", "N", "N", "N", "N", "Al", "Al", "Al", "Al", "Al", "Al", "Al", "N", "N", "N", "N", "N", "N", "N", "Ga", "Ga", "Ga", "Ga", "Ga", "Ga", "Ga", "N", "N", "N", "N", "N", "N", "N", "Al", "Al", "Al", "Al", "Al", "Al", "Al", "N", "N", "N", "N", "N", "N", "N", "Ni", "Nb", "Ni", "Nb", "Ni", "Nb", "Nb", "Ni", "Ni", "Ni", "Ni", "Ni", "Ni", "Ni", "Ni", "Ni", "Ni", "Ni", "Nb", "Nb", "Nb", "Nb", "Ni", "Ni", "Ni", "Ni", "Ni", "Ni", "Ni", "Ni", "Ni", "Ni", "Ni", "Ni", "Nb", "Nb", "Nb", "Nb", "Ni", "Ni", "Ni", "Ni", "Ni", "Ni"], "cartesian_positions_angstrom": [[-1.131, 1.001, -14.689], [-5.037, 2.376, -14.774], [-2.59, 3.075, -14.671], [1.308, 1.684, -14.592], [0.314, 5.218, -13.78], [4.305, 3.936, -13.737], [2.829, 6.017, -13.72], [-1.126, 7.424, -13.618], [-4.4, 4.299, -13.19], [-0.425, 2.907, -13.085], [1.971, 3.575, -12.824], [-1.984, 4.923, -12.801], [1.022, 7.082, -12.39], [-1.342, 0.675, -12.176], [-6.593, 3.839, -12.099], [-2.939, 2.575, -12.304], [-0.071, 5.428, -10.684], [3.104, 5.434, -10.634], [-3.084, 5.434, -10.562], [1.603, 2.834, -10.482], [1.533, 6.327, -9.993], [-1.519, 8.107, -10.393], [-1.569, 0.864, -9.956], [-3.144, 3.648, -9.823], [-6.28, 3.691, -9.9], [-0.007, 3.657, -9.923], [3.209, 3.651, -9.931], [-1.552, 6.329, -9.882], [-4.695, 2.758, -10.401], [-1.577, 2.726, -10.371], [3.172, 3.639, -7.952], [-1.565, 6.332, -7.916], [0.007, 3.648, -7.926], [-4.731, 2.705, -7.292], [-1.56, 2.712, -7.295], [-6.293, 3.655, -7.88], [-1.573, 8.165, -7.294], [1.585, 2.747, -7.291], [3.13, 5.449, -7.295], [-3.144, 5.457, -7.258], [-3.151, 3.64, -7.862], [0.003, 5.445, -7.269], [1.554, 6.337, -7.964], [-1.584, 0.887, -7.901], [-4.722, 2.715, -5.376], [-3.145, 5.453, -5.362], [-1.565, 2.72, -5.375], [0.003, 5.448, -5.367], [0.0, -0.003, -5.374], [1.578, 2.733, -5.376], [3.14, 5.447, -5.378], [-6.291, 3.635, -4.826], [3.145, 3.635, -4.813], [-3.146, 3.626, -4.826], [-1.571, 6.357, -4.813], [-1.575, 0.904, -4.824], [0.0, 3.63, -4.818], [1.573, 6.354, -4.814], [-6.291, 3.632, -2.846], [3.145, 3.632, -2.846], [-3.145, 3.632, -2.846], [-1.573, 6.356, -2.846], [-1.573, 0.908, -2.846], [0.0, 3.632, -2.846], [1.573, 6.356, -2.846], [-4.718, 2.724, -2.178], [-3.145, 5.448, -2.178], [-1.573, 2.724, -2.178], [0.0, 5.448, -2.178], [0.0, 0.0, -2.178], [1.573, 2.724, -2.178], [3.145, 5.448, -2.178], [-4.718, 2.724, -0.286], [-3.145, 5.448, -0.286], [-1.573, 2.724, -0.286], [0.0, 5.448, -0.286], [0.0, 0.0, -0.286], [1.573, 2.724, -0.286], [3.145, 5.448, -0.286], [-6.291, 3.632, 0.286], [3.145, 3.632, 0.286], [-3.145, 3.632, 0.286], [-1.573, 6.356, 0.286], [-1.573, 0.908, 0.286], [0.0, 3.632, 0.286], [1.573, 6.356, 0.286], [-6.291, 3.632, 2.252], [3.145, 3.632, 2.252], [-3.145, 3.632, 2.252], [-1.573, 6.356, 2.252], [-1.573, 0.908, 2.252], [0.0, 3.632, 2.252], [1.573, 6.356, 2.252], [-4.718, 2.724, 2.919], [-3.145, 5.448, 2.919], [-1.573, 2.724, 2.919], [0.0, 5.448, 2.919], [0.0, 0.0, 2.919], [1.573, 2.724, 2.919], [3.145, 5.448, 2.919], [-4.715, 2.724, 4.804], [-3.14, 5.451, 4.804], [-1.568, 2.724, 4.801], [-0.003, 5.446, 4.806], [-0.002, -0.0, 4.81], [1.573, 2.725, 4.804], [3.145, 5.45, 4.807], [-6.288, 3.631, 5.383], [3.147, 3.631, 5.387], [-3.138, 3.633, 5.389], [-1.571, 6.355, 5.402], [-1.577, 0.915, 5.399], [-0.0, 3.629, 5.404], [1.566, 6.354, 5.391], [-3.118, 3.646, 7.332], [-6.287, 3.629, 7.325], [3.148, 3.626, 7.332], [1.552, 6.348, 7.338], [-1.588, 0.93, 7.353], [-0.0, 3.623, 7.36], [-1.568, 6.355, 7.361], [-4.693, 2.732, 7.989], [3.126, 5.447, 8.003], [-0.008, 0.019, 7.998], [1.58, 2.709, 8.017], [-3.149, 5.451, 8.029], [-0.002, 5.428, 8.059], [-1.574, 2.739, 8.085], [-4.628, 2.774, 9.833], [3.058, 5.426, 9.863], [-0.029, 0.024, 9.863], [1.625, 2.663, 9.888], [-3.144, 5.507, 9.916], [-0.009, 5.39, 9.959], [-1.555, 2.755, 9.989], [-1.547, 6.398, 10.415], [-1.644, 0.913, 10.46], [1.509, 6.429, 10.477], [3.128, 3.628, 10.485], [-6.258, 3.555, 10.483], [0.076, 3.534, 10.592], [-3.121, 3.697, 10.603], [-2.054, 6.757, 12.241], [-6.063, 2.251, 12.178], [1.721, 5.667, 12.252], [4.234, 5.986, 12.426], [3.244, 3.615, 12.542], [0.703, 3.125, 12.673], [-3.08, 4.255, 12.69], [-0.618, 5.127, 13.193], [0.029, 0.634, 13.726], [-3.907, 2.01, 13.726], [-5.412, 4.067, 13.773], [-1.488, 2.655, 13.837], [1.576, 4.949, 14.429], [-2.501, 6.386, 14.459], [0.041, 7.09, 14.68], [3.981, 5.802, 14.89], [0.653, 2.491, 15.238], [-3.285, 3.857, 15.249], [3.121, 3.287, 15.406], [-0.808, 4.649, 15.513], [-0.196, -0.019, 16.23], [-4.176, 1.37, 16.212], [-1.631, 2.266, 16.311], [-5.576, 3.608, 16.263], [-2.649, 5.721, 16.985], [1.304, 4.354, 16.977], [3.723, 5.008, 17.266], [-0.21, 6.377, 17.279], [-3.455, 3.385, 17.67], [0.492, 2.022, 17.671], [2.91, 2.667, 17.955], [-1.02, 4.036, 18.013], [-2.005, 7.531, 18.659], [1.923, 6.179, 18.625], [-5.806, 2.957, 18.724], [-1.858, 1.596, 18.71], [-2.856, 5.103, 19.51], [1.081, 3.729, 19.506], [3.563, 4.54, 19.645], [-0.376, 5.889, 19.7], [-3.693, 2.68, 20.195], [0.246, 1.307, 20.245], [-5.19, 4.69, 20.557], [-1.255, 3.364, 20.572]]}, "structure_relaxed_in_r2scan": {"lattice_angstrom": [[6.291, 5.448, 0.0], [-7.864, 2.724, 0.0], [0.511, -1.982, 35.917]], "species": ["Ni", "Ni", "Ni", "Ni", "Ni", "Ni", "Nb", "Nb", "Nb", "Nb", "Ni", "Ni", "Ni", "Ni", "Ni", "Ni", "Al", "Al", "Al", "Al", "N", "Al", "N", "N", "N", "N", "N", "N", "Al", "Al", "Ga", "Ga", "Ga", "N", "N", "Ga", "N", "N", "N", "N", "Ga", "N", "Ga", "Ga", "Al", "Al", "Al", "Al", "Al", "Al", "Al", "N", "N", "N", "N", "N", "N", "N", "Ga", "Ga", "Ga", "Ga", "Ga", "Ga", "Ga", "N", "N", "N", "N", "N", "N", "N", "Al", "Al", "Al", "Al", "Al", "Al", "Al", "N", "N", "N", "N", "N", "N", "N", "Ga", "Ga", "Ga", "Ga", "Ga", "Ga", "Ga", "N", "N", "N", "N", "N", "N", "N", "Al", "Al", "Al", "Al", "Al", "Al", "Al", "N", "N", "N", "N", "N", "N", "N", "Ga", "Ga", "Ga", "Ga", "Ga", "Ga", "Ga", "N", "N", "N", "N", "N", "N", "N", "Al", "Al", "Al", "Al", "Al", "Al", "Al", "N", "N", "N", "N", "N", "N", "N", "Ni", "Nb", "Ni", "Nb", "Ni", "Nb", "Nb", "Ni", "Ni", "Ni", "Ni", "Ni", "Ni", "Ni", "Ni", "Ni", "Ni", "Ni", "Nb", "Nb", "Nb", "Nb", "Ni", "Ni", "Ni", "Ni", "Ni", "Ni", "Ni", "Ni", "Ni", "Ni", "Ni", "Ni", "Nb", "Nb", "Nb", "Nb", "Ni", "Ni", "Ni", "Ni", "Ni", "Ni"], "cartesian_positions_angstrom": [[-1.125, 0.912, -14.968], [-5.021, 2.289, -14.978], [-2.609, 2.932, -14.825], [1.313, 1.545, -14.78], [0.3, 5.076, -13.942], [4.296, 3.802, -13.949], [2.804, 5.911, -13.852], [-1.097, 7.316, -13.788], [-4.401, 4.145, -13.31], [-0.49, 2.668, -13.227], [1.919, 3.391, -13.015], [-2.026, 4.803, -12.93], [0.999, 7.001, -12.549], [-1.306, 0.396, -12.535], [-6.629, 3.745, -12.237], [-2.917, 2.399, -12.4], [-0.025, 5.494, -10.606], [3.18, 5.54, -10.586], [-3.095, 5.45, -10.603], [1.597, 2.804, -10.562], [1.563, 6.345, -9.916], [-1.613, 8.194, -10.436], [-1.582, 0.93, -9.786], [-3.169, 3.671, -9.858], [-6.296, 3.684, -9.908], [-0.008, 3.676, -9.973], [3.192, 3.687, -9.994], [-1.568, 6.373, -9.918], [-4.723, 2.738, -10.466], [-1.603, 2.72, -10.414], [3.16, 3.658, -8.002], [-1.575, 6.358, -7.951], [0.001, 3.654, -7.969], [-4.729, 2.725, -7.278], [-1.566, 2.751, -7.269], [-6.297, 3.655, -7.926], [-1.564, 8.173, -7.265], [1.58, 2.753, -7.305], [3.126, 5.445, -7.259], [-3.155, 5.474, -7.275], [-3.158, 3.654, -7.908], [-0.008, 5.453, -7.28], [1.566, 6.351, -7.946], [-1.586, 0.912, -7.867], [-4.722, 2.727, -5.38], [-3.151, 5.461, -5.382], [-1.569, 2.737, -5.376], [-0.003, 5.452, -5.384], [0.004, 0.002, -5.374], [1.575, 2.738, -5.396], [3.136, 5.447, -5.374], [-6.291, 3.644, -4.811], [3.142, 3.636, -4.802], [-3.148, 3.64, -4.81], [-1.574, 6.359, -4.804], [-1.575, 0.914, -4.81], [0.004, 3.638, -4.807], [1.567, 6.362, -4.805], [-6.291, 3.632, -2.846], [3.145, 3.632, -2.846], [-3.145, 3.632, -2.846], [-1.573, 6.356, -2.846], [-1.573, 0.908, -2.846], [0.0, 3.632, -2.846], [1.573, 6.356, -2.846], [-4.718, 2.724, -2.178], [-3.145, 5.448, -2.178], [-1.573, 2.724, -2.178], [0.0, 5.448, -2.178], [0.0, 0.0, -2.178], [1.573, 2.724, -2.178], [3.145, 5.448, -2.178], [-4.718, 2.724, -0.286], [-3.145, 5.448, -0.286], [-1.573, 2.724, -0.286], [0.0, 5.448, -0.286], [0.0, 0.0, -0.286], [1.573, 2.724, -0.286], [3.145, 5.448, -0.286], [-6.291, 3.632, 0.286], [3.145, 3.632, 0.286], [-3.145, 3.632, 0.286], [-1.573, 6.356, 0.286], [-1.573, 0.908, 0.286], [0.0, 3.632, 0.286], [1.573, 6.356, 0.286], [-6.291, 3.632, 2.252], [3.145, 3.632, 2.252], [-3.145, 3.632, 2.252], [-1.573, 6.356, 2.252], [-1.573, 0.908, 2.252], [0.0, 3.632, 2.252], [1.573, 6.356, 2.252], [-4.718, 2.724, 2.919], [-3.145, 5.448, 2.919], [-1.573, 2.724, 2.919], [0.0, 5.448, 2.919], [0.0, 0.0, 2.919], [1.573, 2.724, 2.919], [3.145, 5.448, 2.919], [-4.712, 2.724, 4.809], [-3.139, 5.452, 4.809], [-1.566, 2.726, 4.806], [-0.001, 5.448, 4.812], [0.0, 0.001, 4.816], [1.576, 2.726, 4.809], [3.146, 5.452, 4.812], [-6.284, 3.632, 5.378], [3.149, 3.634, 5.381], [-3.135, 3.635, 5.382], [-1.568, 6.357, 5.398], [-1.574, 0.917, 5.394], [0.003, 3.631, 5.396], [1.569, 6.357, 5.389], [-3.114, 3.65, 7.334], [-6.279, 3.63, 7.329], [3.153, 3.632, 7.336], [1.561, 6.349, 7.347], [-1.581, 0.932, 7.36], [0.007, 3.63, 7.361], [-1.562, 6.356, 7.368], [-4.685, 2.734, 7.98], [3.136, 5.448, 7.995], [0.001, 0.022, 7.982], [1.586, 2.711, 7.999], [-3.145, 5.454, 8.014], [0.004, 5.433, 8.048], [-1.567, 2.746, 8.066], [-4.619, 2.762, 9.841], [3.057, 5.417, 9.875], [-0.008, 0.024, 9.862], [1.64, 2.668, 9.882], [-3.15, 5.524, 9.915], [-0.007, 5.408, 9.971], [-1.541, 2.772, 9.983], [-1.558, 6.4, 10.39], [-1.631, 0.925, 10.418], [1.527, 6.418, 10.459], [3.13, 3.632, 10.471], [-6.241, 3.564, 10.461], [0.093, 3.546, 10.574], [-3.11, 3.713, 10.589], [-2.018, 6.788, 12.24], [-6.052, 2.344, 12.213], [1.735, 5.715, 12.27], [4.33, 6.07, 12.386], [3.299, 3.718, 12.696], [0.719, 3.184, 12.651], [-3.072, 4.24, 12.654], [-0.605, 5.147, 13.184], [0.067, 0.66, 13.749], [-3.897, 2.037, 13.733], [-5.388, 4.111, 13.765], [-1.461, 2.682, 13.809], [1.554, 4.94, 14.43], [-2.465, 6.348, 14.44], [0.038, 7.06, 14.676], [3.939, 5.713, 14.784], [0.666, 2.504, 15.249], [-3.271, 3.864, 15.251], [3.126, 3.255, 15.403], [-0.803, 4.612, 15.517], [-0.214, -0.038, 16.194], [-4.172, 1.353, 16.192], [-1.659, 2.175, 16.271], [-5.591, 3.541, 16.239], [-2.646, 5.714, 16.973], [1.304, 4.346, 16.983], [3.72, 5.0, 17.228], [-0.209, 6.369, 17.255], [-3.466, 3.351, 17.657], [0.47, 1.988, 17.658], [2.891, 2.632, 17.942], [-1.041, 3.995, 17.982], [-2.01, 7.566, 18.607], [1.922, 6.211, 18.596], [-5.817, 2.947, 18.692], [-1.874, 1.576, 18.691], [-2.869, 5.085, 19.477], [1.052, 3.71, 19.493], [3.524, 4.495, 19.595], [-0.394, 5.858, 19.631], [-3.711, 2.676, 20.19], [0.232, 1.313, 20.234], [-5.202, 4.677, 20.539], [-1.288, 3.318, 20.568]]}}], "notes_on_the_results": {"notes": ["the search could add or remove atoms at the chemical potentials given, as if from a reservoir, and the interface energy includes what that gained; had the two crystals been their only source, with pure elements left over or the alloy's proportions shifted, the same cells would give 2.43 J/m², or less if those elements reacted in turn"]}, "run_times": ["structure search with the learned potential PET-MAD, 2 runs (178 to 186 atoms): 941 to 1,225 s each on 16 vCPUs (AMD EPYC).", "r²SCAN relaxation in our DFT code, 2 runs (178 to 186 atoms): 495 to 521 s each on 16 vCPUs (Intel Xeon).", "r²SCAN single point in our DFT code (178 atoms): 3,021 s on 16 vCPUs (Intel Xeon).", "r²SCAN single point in our DFT code (186 atoms): 417 s on 16 vCPUs (Intel Xeon)."]}